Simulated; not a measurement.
{"material": "amorphous Al₅₇Si₃₆Y₇ oxide", "nominal_atomic_percent": {"Al": 21.27, "O": 62.69, "Si": 13.43, "Y": 2.61}, "how_its_cells_were_made": "The learned potential PET-MAD-S 1.6 cooled 6 melts of about 100 atoms (starting temperature 3900 to 4100 K) at 85 to 91 K/ps, with its pressure corrected to DFT's, to 45% of their starting temperature, and then to 300 K in a few ps. VASP, in r²SCAN+rVV10 without spin, then relaxed each glass's atoms and volume at 0 K. Springs kept the hot anions from pairing. So fast a quench leaves more disorder than a real glass has, and the composition may really crystallise or unmix.", "cell": "Number 4 of 6. One cell's values scatter about the glass's.", "atoms_in_the_cell": {"Al": 21, "O": 62, "Si": 13, "Y": 3}, "structure": {"method": "A learned potential's quench, last relaxed in r²SCAN+rVV10 by our DFT code.", "cubic_cell_side_angstrom": 10.659, "positions_angstrom": {"Al": [[9.08, 7.42, 4.66], [10.58, 8.35, 10.1], [9.2, 10.19, 5.92], [2.6, 5.64, 2.72], [9.53, 3.57, 7.38], [5.19, 4.24, 4.26], [2.18, 6.41, 7.61], [0.67, 9.41, 3.84], [2.72, 0.92, 5.02], [2.33, 4.54, 10.24], [6.96, 8.03, 6.33], [0.27, 1.82, 4.8], [5.24, 10.44, 4.99], [9.91, 0.08, 1.21], [8.02, 1.06, 3.67], [2.73, 7.53, 10.58], [3.27, 8.58, 2.79], [2.01, 0.4, 1.06], [4.8, 4.37, 1.34], [6.47, 8.82, 3.35], [2.64, 4.22, 5.26]], "O": [[7.56, 2.75, 3.75], [4.77, 8.99, 3.61], [9.32, 4.82, 4.39], [8.14, 6.06, 1.77], [9.78, 0.03, 7.53], [9.94, 7.24, 3.17], [3.06, 4.65, 1.24], [2.4, 4.94, 6.78], [8.21, 3.43, 6.3], [3.62, 1.78, 7.49], [5.22, 5.52, 8.73], [5.39, 8.93, 6.12], [4.54, 3.38, 5.66], [0.58, 10.16, 2.18], [2.74, 1.72, 2.0], [3.19, 9.74, 1.45], [0.02, 2.37, 6.56], [4.19, 0.98, 4.0], [6.46, 7.81, 8.09], [1.37, 4.94, 3.91], [2.02, 8.39, 3.92], [6.64, 8.31, 1.7], [9.28, 0.91, 4.87], [9.53, 9.73, 10.5], [1.5, 0.66, 8.16], [9.49, 7.78, 8.76], [8.95, 2.93, 0.36], [0.39, 1.26, 0.39], [8.68, 6.95, 6.38], [10.46, 4.96, 1.95], [5.79, 3.03, 8.06], [1.12, 0.27, 4.71], [9.95, 8.97, 4.92], [0.62, 7.02, 7.11], [5.74, 3.68, 10.65], [6.73, 0.21, 9.93], [6.69, 4.95, 4.68], [7.82, 9.51, 6.66], [9.69, 5.13, 8.04], [10.39, 7.08, 0.57], [6.88, 6.78, 10.32], [8.47, 0.68, 2.0], [3.73, 5.18, 4.03], [1.6, 8.75, 10.08], [5.56, 5.83, 1.81], [7.32, 7.81, 4.52], [2.3, 6.15, 9.49], [2.86, 7.13, 1.74], [3.98, 10.0, 8.33], [4.93, 3.21, 2.72], [3.42, 10.22, 5.87], [3.52, 3.64, 9.4], [5.78, 1.07, 6.15], [5.33, 0.96, 1.56], [2.06, 2.54, 5.03], [0.82, 3.78, 10.3], [10.53, 2.74, 3.41], [3.32, 7.7, 7.26], [3.13, 0.79, 10.16], [4.49, 7.8, 10.05], [6.81, 10.45, 3.99], [9.99, 2.32, 8.8]], "Si": [[10.58, 4.33, 3.42], [5.69, 6.97, 9.24], [9.72, 6.4, 1.81], [3.96, 9.09, 6.91], [9.81, 6.68, 7.59], [0.09, 1.27, 7.78], [5.05, 3.96, 9.16], [7.94, 3.95, 4.79], [4.25, 1.67, 2.52], [3.06, 0.71, 8.56], [5.02, 2.3, 6.8], [6.78, 6.74, 1.28], [10.4, 2.67, 10.45]], "Y": [[7.13, 1.88, 0.59], [4.85, 10.01, 0.02], [8.06, 9.55, 8.82]]}}, "density": {"method": "The volume that VASP's r²SCAN+rVV10 gave after the learned potential's quench.", "known_error": "It was 4% from the measured density (root mean square) in 45 oxide glasses and dense films.", "g_per_cm3": 3.0}, "thermal_conductivity": {"method": "Calculated by the harmonic theory of Allen and Feldman, in r²SCAN+rVV10 without spin, by our plane-wave PAW DFT code. That relaxed the cell's atoms again at its volume, to 0.003 eV/Å, and found its force constants by perturbation theory, at 500 eV and Γ. They were interpolated to 4×4×4 wavevectors, with the long-ranged forces of the Born charges. A mode's diffusivity sums its couplings to the others by the heat flux, and we gave that sum's delta function a Gaussian's standard deviation of 1.5 meV, which is four spacings of the lower half of the modes. The modes have Bose–Einstein statistics, and the structure is frozen at every temperature. Anharmonicity, the long free paths of sound waves, any electrons' heat and a film's interfaces are left out.", "known_error": "It usually reads low, and it failed its check on films. For about 55 bulk oxide glasses at room temperature, it gave a median 0.8 of the measured value, and 0.65 to 1.1 for eight in ten. About a quarter of those were measured as diffusivities, which we multiplied by our own heat capacities. For 19 oxide and nitride films the median was 0.8 too, but that range was 0.5 to 1.6, and it predicted the changes between one laboratory's films no better than assuming none. In–Zn and In–Ga–Zn oxides read 0.45 to 0.75, and no oxide of Hf or Zr could be checked. Other temperatures are nearly unchecked, and the cold values can be much lower still, as Si₃N₄'s was at 100 K.", "at_300_k_w_per_m_k": 1.02, "along_x_y_and_z_at_300_k_w_per_m_k": [0.969, 1.02, 1.06], "by_temperature_w_per_m_k": {"100 K": 0.454, "150 K": 0.669, "200 K": 0.824, "250 K": 0.935, "300 K": 1.02, "400 K": 1.12, "500 K": 1.19, "600 K": 1.23}}, "dielectric_response": {"method": "Perturbation theory in r²SCAN+rVV10 by our DFT code, on a shifted 2×2×2 mesh, with the ions' part from the harmonic modes at Γ. One soft mode can dominate that part in a cell.", "known_error": "These weren't themselves checked against measurements. In 356 oxide cells both constants were a median 2% above those of a method in VASP, whose static constant erred by about 25% against measured oxides. That one was 1.6 to 1.8 times too high for five of nine films with much La or Zr, and only 0.4 to 0.6 of the four highest measured constants, those of Nb₂O₅, SrTa₂O₆, LaLuO₃ and a bismuth borate.", "electronic_dielectric_constant": 2.66, "static_dielectric_constant": 7.57, "mean_born_charges_e": {"Al": 2.74, "O": -1.77, "Si": 3.19, "Y": 3.55}}, "run_times": ["r²SCAN+rVV10 relaxation, perturbation theory with a field and Allen–Feldman sums in our DFT code (99 atoms): 341 s on 16 vCPUs (AMD EPYC)."]}